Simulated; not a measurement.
{"formula": "MnNi3Ga2", "space_group": "P4/mmm", "property": "plasma frequency and Fermi velocity", "method": {"name": "r²SCAN", "program": "The DFT code and BoltzTraP2 26.3.1", "known_error": "In our tests on 28 metals, its plasma frequencies missed the measured ones by 13% in the median and were mostly too high, most of all in the magnets Fe and FeSn, at 1.7 and 2.6 times the measured."}, "notes": ["BoltzTraP2 interpolated the bands from 6144 irreducible k-points. The sums over the Fermi surface are at 300 K, without spin–orbit coupling. The plasma frequency is Drude's, unscreened. All electrons are taken to have one mean free path λ, which isn't calculated. Correlations that make electrons heavier are left out.", "These are the figures of the magnetic order that is given, and can change much with that order.", "The remaining notes are on the crystal's structure and ground state.", "r²SCAN can give a metal moments that are too large, or that the real one lacks, and can choose the wrong order."], "caution": "The crystal's structure or ground state is in some doubt; see the notes after the results.", "structure": {"cell": {"a": 2.935, "c": 8.4}, "sites": [["Mn", "1a", 0, 0, 0], ["Ni", "1d", 0.5, 0.5, 0.5], ["Ni", "2h", 0.5, 0.5, 0.1718], ["Ga", "2g", 0, 0, 0.3321]], "relaxed_in": "r²SCAN", "starting_structure": "a calculated one from the Alexandria database"}, "values": {"plasma_frequency_eV": 4.93, "rms_fermi_velocity_1e5_m_per_s": 4.9, "resistivity_times_mean_free_path_1e-16_ohm_m2": 10.5, "lowest_plasma_frequency_eV": 2.66, "highest_plasma_frequency_eV": 5.74, "resistivity_times_mean_free_path_along_best_axis_1e-16_ohm_m2": 7.84, "resistivity_times_mean_free_path_along_worst_axis_1e-16_ohm_m2": 32.4}, "ground_state": {"method": "r²SCAN", "program": "dft", "energy_above_hull_meV_per_atom": 56, "magnetic_order": "antiferromagnetic", "kind_of_order_is_decided_in_this_method": false}, "notes_on_the_results": {"notes": ["The plasma frequency is 5.74 eV in the ab plane and 2.66 along c, with a root mean square of 4.93. On their own k-mesh, these sums have 0.47 states per eV and atom at the Fermi level.", "The resistivity times λ is 7.84 × 10⁻¹⁶ Ω m² in the ab plane and 32.4 along c, with a harmonic mean of 10.5.", "The remaining notes are on the crystal's structure and ground state.", "Another structure of this formula, one from Alexandria in space group P-3m1, lies 33 meV per atom below the crystal.", "The magnetic order is undecided, since the lowest states are too close to rank with confidence."]}, "run_times": {"this_property": ["r²SCAN single point with band energies, 28 runs (12 atoms, 576 k-points, spin-polarised): from 25 s (bands at 473 k-points) to 1.9 min (bands at 320 k-points) on 16 vCPUs, summing to 25 min.", "BoltzTraP2, band interpolation and Boltzmann transport, 5 runs (12 atoms, 16 bands): from 7 s (63 irreducible k-points) to 66 s (2,380 irreducible k-points) on 4 vCPUs (AMD EPYC), summing to 2.0 min.", "BoltzTraP2, band interpolation and Boltzmann transport (12 atoms, 16 bands, 6,144 irreducible k-points): 3.0 min on 32 vCPUs (Intel Xeon).", "Together these used 8.2 vCPU-hours."]}}